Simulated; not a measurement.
{"formula": "Ba2SrPt2", "space_group": "P4/mbm", "property": "electric field gradients and quadrupole couplings", "method": {"name": "r²SCAN", "program": "dft", "known_error": "These runs use's own PAW data, which differ from the ground state's."}, "notes": ["The gradients are for atoms at rest. Vzz is the tensor's principal value of largest size. A coupling is the size of eQVzz/h, for the isotope's tabulated quadrupole moment Q (Stone, IAEA, INDC(NDS)-0833, 2021).", "Spin–orbit coupling is left out, which can move the gradients at and beside Pt. In our tests it moved some heavy elements' by next to nothing, and Bi's in Bi₂Se₃ by over half.", "We haven't compared a gradient at Pt with measurement, so the known error doesn't cover it."], "caution": "Some of these results are doubtful; see the notes after them.", "structure": {"cell": {"a": 8.504, "c": 4.419}, "sites": [["Ba", "4g", 0.1503, 0.6503, 0], ["Sr", "2b", 0, 0, 0.5], ["Pt", "4h", 0.3474, 0.8474, 0.5]], "relaxed_in": "r²SCAN", "starting_structure": "a calculated one from the Alexandria database"}, "values": {"sites": {"Ba": {"Vzz_1e21_V_per_m2": -5.83, "asymmetry": 0.52, "isotope": "137Ba", "quadrupole_coupling_size_MHz": 33.2, "highest_NQR_line_MHz": 17.4}, "Sr": {"Vzz_1e21_V_per_m2": 4.36, "asymmetry": 0.0, "isotope": "87Sr", "quadrupole_coupling_size_MHz": 32.1, "highest_NQR_line_MHz": 5.35}, "Pt": {"Vzz_1e21_V_per_m2": 2.3, "asymmetry": 0.96, "Vzz_axis": "along c"}}}, "ground_state": {"method": "r²SCAN", "program": "dft", "energy_above_hull_meV_per_atom": 60, "magnetic_order": "none"}, "notes_on_the_results": {"notes": ["At Pt, a coarser mesh of k-points changes the gradient by 6%.", "By Löwdin's projections in the DFT code, Pt's d orbitals hold 9.25 electrons, and dxy + dx²−y² − (dxz + dyz)/2 − dz² is +0.01, with z along the axis of Vzz. These counts move charge from anions to cations, so they compare only between sites with like neighbours, and to about 0.03 electron. A positive imbalance makes Vzz more positive, but uneven p orbitals, which aren't counted, often outweigh it.", "The gradient at Pt is what is left of large parts that cancel.", "At Ba and Sr, a coarser mesh of k-points may change the gradient by up to a quarter, or by 0.04 × 10²¹ V/m² where it is small.", "Where the asymmetry is near 1, Vzz's sign and axis say little."]}, "run_times": {"this_property": ["r²SCAN single point with electric field gradients (10 atoms, 1,200 k-points): 1.7 min on 4 vCPUs (Intel Xeon).", "r²SCAN single point with electric field gradients on a coarser k-mesh as a check (10 atoms, 576 k-points): 1.7 min on 4 vCPUs (Intel Xeon).", "r²SCAN single point (10 atoms, 256 k-points): 60 s on 4 vCPUs (Intel Xeon).", "Together these used 18 vCPU-minutes."]}}